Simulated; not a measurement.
{"property": "adsorption energy", "adsorbate": "H", "adsorbate_name": "hydrogen atom", "adsorbate_formula": "H", "surface": "bare Re(0001)", "series": ["Adsorption of single atoms on bare Re(0001), changing the element", "Adsorption of H on the close-packed faces of bare metals, changing the metal"], "definition": "The energy of the slab with one adsorbate, less those of the relaxed clean slab and the free adsorbate, so that a negative one means binding. It has no zero-point, thermal or spin–orbit term.", "method": "Plane-wave PAW DFT, with a dipole correction and Gaussian smearing of 0.2 eV, extrapolated to none. r²SCAN+rVV10 relaxed the slabs at a cutoff of 570 eV with a shifted 2×2 mesh, and their energies are single points with a Γ-centred 3×3 mesh. rev-vdW-DF2, vdW-DF2 and RPBE each relaxed the lowest structure and its references again, with no search of its own (so a looser form may be lower in it) and with the slab scaled to its own lattice, at 510 eV (570 for vdW-DF2). The free adsorbate is in a box, at Γ with 0.01 eV of smearing. The DFT code's cutoffs are the middle of a smooth edge, and its single points have its search for lower electronic states. The slab's runs have no spin, and that with the adsorbate was tested for a magnetic state.", "slab": "The slab was cut from the bulk crystal, with 4 atomic layers. The lowest 2 are held at the bulk's places. Its cell has 64 Re, and one adsorbate on one side, which is 0.95 per nm².", "search": "The learned potential PET-MAD with D3 and another learned potential proposed poses from 128 starts and 8 further moves. DFT took a few steps in 3 trials, and went on to relax 2. The search didn't look for reactions with the surface or for sites beneath it, which may lie lower. Starts were put in contact, so a barrier may lie between the gas and a structure here.", "known_errors": "Against 21 measured energies of atoms, CH₃, CO and NO on late transition metals, most at a higher coverage than ours, r²SCAN+rVV10 failed our check. It missed them by 0.55 eV on average (23% of their mean), always binding too strongly, and changes between like cases by 0.14 eV (38%). The other methods' errors in the energies were 20% in rev-vdW-DF2, 8% in vdW-DF2 and 8% in RPBE. For CO and NO alone r²SCAN+rVV10's error was 51%, and it put CO on another site on 4 of 5 metals where it is measured on top. Against the RPA on its own structures, on Cu, Ru, Mo and TiN, r²SCAN+rVV10 bound molecules more strongly by 0.42 eV on average (44%, in 38 cases), and atoms and radicals by 0.45 eV (12%, in 17). rev-vdW-DF2 did so by 21% and 13%. In 70 random cases, two searches that were at least as thorough as this one differed by over 0.05 eV in five (by up to 1.2 eV, or about 50%), and in a sixth only one of them found a minimum with the molecule whole. So a lower structure is missed in a few per cent or more. In 25 cases, 1.3 to 2 times the area moved the energy by 0.02 eV on average (1%), and 0.19 at most. On ten metallic faces two more held layers moved CO's and O's energies by 0.06 eV on average (2%), and by 0.13 at most.", "adsorption_energy_eV": {"r²SCAN+rVV10": -3.24, "rev-vdW-DF2": -3.18, "vdW-DF2": -2.91, "RPBE": -2.93}, "agreement": "The 4 functionals agree on the sign. They span 0.33 eV, or 10% of r²SCAN+rVV10's value.", "the_same_from_half_of_H2_eV": {"r²SCAN+rVV10": -0.91, "rev-vdW-DF2": -0.75, "vdW-DF2": -0.47, "RPBE": -0.64}, "in_r²SCAN+rVV10": {"geometry": {"about": "A bond here is a distance within 0.4 Å of the sum of two covalent radii, or 0.3 Å with H.", "binding": "It is bonded to 3 Re of the surface, in a hollow with an atom of the next layer beneath it.", "bonds_to_the_surface": {"adsorbate H to surface Re": {"ang": [1.94, 1.94, 1.94], "bond_index_ICOBI": [0.23, 0.23, 0.23]}}, "height_of_its_lowest_H_over_the_outermost_Re_ang": 1.07, "largest_move_in_the_slab_but_for_H_ang": {"Re": 0.04}, "shortest_distance_to_its_periodic_images_ang": 11.01}, "parts_of_the_energy_eV": {"straining_the_slab": 0.05, "joining_the_two_in_those_shapes": -3.29}, "rVV10's_term_within_the_whole_eV": -0.04, "bader_charges_e": {"net_on_the_adsorbate's_atoms": -0.39, "at_its_closest_bonds_before_and_after": {"surface Re": [-0.08, 0.03]}}, "work_function_clean_and_covered_eV": [5.11, 5.09], "d_band_centre_of_the_clean_site_from_the_fermi_level_eV": {"Re": -0.39}, "moments_muB": {"free_adsorbate": 1.0, "clean_slab": 0.0, "slab_with_the_adsorbate": 0.0, "of_which_on_the_adsorbate_by_hirshfeld": 0.0}, "vibrations": {"about": "Harmonic and unscaled. The slab is fixed. Modes against the surface are rough, and those under 100 cm⁻¹ aren't listed.", "adsorbed_per_cm": [1148, 947, 936], "change_of_zero_point_energy_on_adsorption_eV": 0.19}, "other_relaxed_structures": [{"binding": "It is bonded to 3 Re of the surface, in a hollow with no atom of the next layer beneath it.", "closest_bonds": ["adsorbate H to surface Re, 1.91 Å", "adsorbate H to surface Re, 1.91 Å"], "energy_from_the_same_zero_eV": -3.22}], "structure": {"about": "In Å, from the slab's nearest atom, with z along the outward normal.", "cell_ang": [[11.006, 0.0, 0.0], [-5.503, 9.532, 0.0], [0.0, 0.0, 24.0]], "adsorbate": ["H 0.00 -1.63 1.05"], "nearest_atoms_of_the_slab": ["Re 0.00 0.00 0.00", "Re -1.41 -2.44 0.00", "Re 1.41 -2.44 0.00", "Re 0.00 -1.62 -2.08", "Re -2.76 -0.04 -0.02", "Re 2.76 -0.04 -0.02", "Re 0.00 -4.81 -0.02", "Re 2.75 -1.63 -2.11", "Re 1.38 -4.01 -2.11", "Re 1.37 0.76 -2.11"]}}, "as_the_other_functionals_relaxed_it": {"rev-vdW-DF2": {"lattice_longer_by_percent": 0.5, "bond_from_its_H_to_Re_ang": 1.95}, "vdW-DF2": {"lattice_longer_by_percent": 3.0, "bond_from_its_H_to_Re_ang": 1.98}, "RPBE": {"lattice_longer_by_percent": 1.2, "bond_from_its_H_to_Re_ang": 1.95}}, "orbital_levels_from_the_vacuum_eV": {"about": "An empty level within 1.2 eV of the vacuum is left out.", "r²SCAN+rVV10": {"free_adsorbate": {"highest_filled": -7.98}}}, "runs_below": "They are those on the slab with its adsorbate, and any that ran out of memory. The references' had like inputs, and are left out with their warnings. The first steps were stopped after six on purpose, which the DFT code can call a failure.", "run_times": ["relaxations with a learned potential, and not DFT (65 atoms): 5 s on one shared H100.", "search for poses with the learned potential PET-MAD-S 1.6.0 and D3 (65 atoms): 226 s on 16 vCPUs (Intel Xeon).", "r²SCAN+rVV10 first steps from several poses in the DFT code (65 atoms): 249 s on 8 vCPUs (AMD EPYC).", "r²SCAN+rVV10 forces at displaced structures, for vibrations, in the DFT code (65 atoms): 213 s on 8 vCPUs (AMD EPYC).", "r²SCAN+rVV10 single point (65 atoms): 810 s on 16 vCPUs (AMD EPYC).", "r²SCAN+rVV10 single point (65 atoms): 229 s on 8 vCPUs (AMD EPYC).", "rev-vdW-DF2 relaxation (65 atoms): 54 s on 8 vCPUs (AMD EPYC).", "rev-vdW-DF2 single point (65 atoms): 57 s on 8 vCPUs (AMD EPYC).", "vdW-DF2 relaxation (65 atoms): 108 s on 8 vCPUs (AMD EPYC).", "vdW-DF2 single point (65 atoms): 56 s on 8 vCPUs (AMD EPYC).", "RPBE relaxation (65 atoms): 59 s on 8 vCPUs (AMD EPYC).", "RPBE single point (65 atoms): 67 s on 8 vCPUs (AMD EPYC)."]}